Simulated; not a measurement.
{"formula": "Nb2AuSn", "space_group": "P4/mmm", "property": "orbital make-up of the electronic states", "method": {"name": "r²SCAN, with Löwdin's projections of the states", "program": "our DFT code", "known_error": "In our tests on 61 crystals, our DFT code and VASP agreed within 0.05 eV on a centre and 1 point on a share nine times in ten, but another choice of orbitals often changes a share by 10 to 60% of itself, and typically moves a centre by 0.1 eV, or by 0.3 for an early metal's d and 0.7 for a metal's p."}, "notes": ["Our DFT code projects the states on free atoms' orbitals, made orthogonal by Löwdin's method, and our own script averages over energy, so counts and shares are approximate.", "A shell's centre is the mean energy of the middle 80% of its filled states, over all its element's atoms, and its marks are the means around their 10% and 90% points. Its count includes its share of the bonds, so a formally empty shell has one too.", "Energies are from the Fermi level, and states are counted down to −12 eV, or −17 for Nb 4d, Sn 5s and Sn 5p. A shell may have gaps between its marks, so its centre is a mean and needn't be a level. Weight in a distant band can pull a mark far out, and the centre too.", "Densities of states are of both spins, and are converged to about 5%, except beside narrow peaks and in dips. Those at the Fermi level are averaged over about 0.1 eV, so beside a steep edge they take in its tail.", "The rest of the states lies in shells that aren't named, such as most elements' outer s, or in no orbital, as between the atoms. Most metals' empty p shells aren't projected on, so their neighbours' counts and shares take in part of that weight.", "These states are calculated without spin–orbit coupling, which would split Au 5d and Sn 5p."], "caution": "The crystal's structure or ground state is in some doubt; see the notes after the results.", "values": {"filled_shells": {"Nb 4d": {"electrons_per_atom": 4.4, "centre_eV": -2.29, "lower_mark_eV": -5.8, "upper_mark_eV": -0.6}, "Au 5d": {"electrons_per_atom": 9.5, "centre_eV": -5.57, "lower_mark_eV": -6.4, "upper_mark_eV": -3.6}, "Sn 5s": {"electrons_per_atom": 1.3, "centre_eV": -8.78, "lower_mark_eV": -10.3, "upper_mark_eV": -3.7}, "Sn 5p": {"electrons_per_atom": 2.9, "centre_eV": -4.04, "lower_mark_eV": -6.8, "upper_mark_eV": -1.4}}, "states_at_the_fermi_level_per_eV_per_atom": 0.43, "mean_states_per_eV_per_atom_in_ranges_from_the_fermi_level": {"−1.5 to 0 eV": 0.66, "−0.3 to 0 eV": 0.38, "0 to 0.3 eV": 0.41, "0 to 1.5 eV": 0.74}, "shares_at_the_fermi_level_percent": {"Nb 4d": 78, "Au 5d": 8, "Sn 5p": 7, "Sn 5s": 2, "the rest": 6}, "states_at_the_fermi_level_per_eV_per_atom_of_its_element": {"Nb 4d": 0.67, "Au 5d": 0.14, "Sn 5s": 0.03, "Sn 5p": 0.11}}, "structure": {"cell": {"a": 4.06, "c": 4.459}, "sites": [["Nb", "2e", 0, 0.5, 0.5], ["Au", "1a", 0, 0, 0], ["Sn", "1c", 0.5, 0.5, 0]], "relaxed_in": "r²SCAN", "starting_structure": "a calculated one from the Alexandria database"}, "ground_state": {"method": "r²SCAN", "program": "our DFT code", "energy_above_hull_meV_per_atom": 33, "magnetic_order": "none"}, "notes_on_the_results": {"notes": ["Within 1.5 eV of the Fermi level the density of states, per eV and atom and averaged over about 0.1 eV, is highest (1.21) at +1.30 eV. Within 1.5 eV of the Fermi level it is lowest (0.36) at −0.20 eV.", "The remaining notes are on the crystal's structure and ground state.", "The crystal lies 33 meV per atom above another structure of this formula, one from Alexandria in space group I4/mmm."]}, "run_times": {"this_property": ["Our DFT code, r²SCAN single point with density of states (4 atoms, 648 k-points, 3,840-point k-mesh for the density of states): 26 s on 4 vCPUs (Intel Xeon)."]}}